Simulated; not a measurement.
{"formula": "K2AgVS4", "space_group": "Fddd", "property": "relaxed structure and ground state", "method": {"name": "r²SCAN+D4", "program": "dft", "in_general": "The crystal is relaxed with density functional theory in a plane-wave PAW code, using r²SCAN+D4, with spin. That is r²SCAN, a meta-GGA functional, with the D4 correction for dispersion forces. DFT starts from a learned potential's guess (PET-MAD or PET-OMat) where that lies near the starting structure, and from the starting structure too where the guess goes far. A few collinear magnetic orders are tried wherever a moment survives, and the relaxation keeps the starting symmetry unless such an order lowers it. All this is at 0 K, for perfectly ordered crystals, without zero-point energy, spin–orbit coupling or a Hubbard U. D4 adds an attraction between pairs of atoms, whose strength goes by their elements, their numbers of neighbours and their estimated charges, and a term for triples. For many elements the pairs' strength can change abruptly with the number of neighbours, which put steps of up to 40 meV per atom in the energies of their measured crystals as we scaled the cells. Such steps turned up with Be, Na, Mg, K, Ca, Cr, Mn, Fe, Co, Ni, Rb, Sr, Tc, Ru, Pd, In, Sn, Cs, Ba, Eu, Re, Os, Tl and Pb, though seldom with some of them. Smaller ones, of up to about 7 meV per atom, also turned up with some of the other elements, most often Mo and W."}, "notes": ["The dispersion term of r²SCAN+D4 can change abruptly with an atom's number of neighbours. As we scaled measured crystals' cells, this put steps of up to 12 meV per atom in the energies of some with K. We didn't check this crystal or its elements' references for such a step. One could make its cell and energy wrong."], "structure": {"origin_choice": 2, "cell": {"a": 5.778, "b": 12.887, "c": 22.054}, "sites": [["K", "16g", 0.125, 0.125, 0.4433], ["Ag", "8a", 0.125, 0.125, 0.125], ["V", "8b", 0.125, 0.125, 0.625], ["S", "32h", 0.0781, 0.2738, 0.9329]], "relaxed_in": "r²SCAN+D4", "starting_structure": "a measured one from the Crystallography Open Database", "before_relaxation": {"space_group": "Fddd", "origin_choice": 2, "cell": {"a": 5.807, "b": 12.939, "c": 22.296}, "sites": [["K", "16g", 0.125, 0.125, 0.4442], ["Ag", "8a", 0.125, 0.125, 0.125], ["V", "8b", 0.125, 0.125, 0.625], ["S", "32h", 0.0781, 0.2739, 0.9324]]}}, "values": {"volume_Å3_per_atom": 25.66, "density_g_per_cm3": 2.95, "formation_energy_eV_per_atom": -1.105, "band_gap_eV": 1.54, "least_direct_gap_eV": 1.63, "magnetic_order": "none"}, "measured": ["Measured at an unlisted temperature: a = 5.807 Å, b = 12.939 Å and c = 22.296 Å (Bensch and Dürichen, Chemische Berichte, 1996; COD 1509426). The relaxed volume is 2.0% smaller. In the measured cell, the relaxed fractional coordinates put every atom within 0.02 Å of its measured place."], "notes_on_the_results": {"notes": ["Relaxed K₂AgVS₄: space group Fddd, 16 atoms in the primitive cell, 25.66 Å³ per atom, 2.95 g/cm³", "Neighbours: K has 8 S (4 at 3.25, 2 at 3.39 and 2 at 3.70 Å). Ag has 4 S at 2.50 Å and 2 V at 2.89 Å [AgS₄ tetrahedron, angles 94 to 119°]. V has 4 S at 2.17 Å and 2 Ag at 2.89 Å [VS₄ tetrahedron, angles 106 to 114°]. S has 1 V at 2.17 Å, 1 Ag at 2.50 Å (V–S–Ag 76°) and 4 K (2 at 3.25, 1 at 3.39 and 1 at 3.70 Å). The shortest K–Ag distance is 3.84 Å and K–V 3.84 Å.", "Formation energy: −1.105 eV per atom, from bcc K (space group Im-3m), fcc Ag (space group Fm-3m), bcc V (space group Im-3m) and orthorhombic S₈ (space group Fddd).", "Magnetism: no moments survive from a start with parallel spins.", "Band gap (r²SCAN+D4): 1.54 eV, indirect, from a point near k = (0.49, 0, 0) to Γ. The least direct gap is 1.63 eV, at a point near k = (0.49, 0, 0). Here k is in the reciprocal axes of the conventional cell."]}, "run_times": {"this_calculation": ["r²SCAN+D4 single point, 2 runs (16 atoms): 15 s (20 k-points, spin-polarised) and 16 s (120 k-points) on 4 vCPUs (AMD EPYC).", "r²SCAN+D4 relaxation (16 atoms, 20 k-points, 5 steps): 13 s on 4 vCPUs (AMD EPYC).", "r²SCAN+D4 single point with band energies (16 atoms, 20 k-points, bands at 43 k-points): 5 s on 16 vCPUs (AMD EPYC).", "r²SCAN+D4 single point with band energies, 2 runs (16 atoms, 20 k-points): 18 s (bands at 23 k-points) and 21 s (bands at 22 k-points) on 4 vCPUs.", "Together these used 6.9 vCPU-minutes."]}}